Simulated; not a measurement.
{"formula": "CaPd2Si2", "space_group": "P4/nmm", "property": "plasma frequency and Fermi velocity", "method": {"name": "r²SCAN", "program": "The DFT code and BoltzTraP2 26.3.1", "known_error": "In our tests on 28 metals, its plasma frequencies missed the measured ones by 13% in the median and were mostly too high, most of all in the magnets Fe and FeSn, at 1.7 and 2.6 times the measured."}, "notes": ["BoltzTraP2 interpolated the bands from 720 irreducible k-points. The sums over the Fermi surface are at 300 K, without spin–orbit coupling. The plasma frequency is Drude's, unscreened. All electrons are taken to have one mean free path λ, which isn't calculated. Correlations that make electrons heavier are left out."], "caution": "The crystal's structure or ground state is in some doubt; see the notes after the results.", "structure": {"origin_choice": 2, "cell": {"a": 4.164, "c": 10.062}, "sites": [["Ca", "2c", 0.25, 0.25, 0.2535], ["Pd", "2a", 0.75, 0.25, 0], ["Pd", "2c", 0.25, 0.25, 0.6286], ["Si", "2b", 0.75, 0.25, 0.5], ["Si", "2c", 0.25, 0.25, 0.8719]], "relaxed_in": "r²SCAN", "starting_structure": "a calculated one from the Open Quantum Materials Database"}, "values": {"plasma_frequency_eV": 5.42, "rms_fermi_velocity_1e5_m_per_s": 7.01, "resistivity_times_mean_free_path_1e-16_ohm_m2": 12.0, "lowest_plasma_frequency_eV": 3.93, "highest_plasma_frequency_eV": 6.03, "resistivity_times_mean_free_path_along_best_axis_1e-16_ohm_m2": 9.34, "resistivity_times_mean_free_path_along_worst_axis_1e-16_ohm_m2": 27.5}, "ground_state": {"method": "r²SCAN", "program": "dft", "energy_above_hull_meV_per_atom": 50, "magnetic_order": "none"}, "notes_on_the_results": {"notes": ["The plasma frequency is 6.03 eV in the ab plane and 3.93 along c, with a root mean square of 5.42. On their own k-mesh, these sums have 0.40 states per eV and atom at the Fermi level.", "The resistivity times λ is 9.34 × 10⁻¹⁶ Ω m² in the ab plane and 27.5 along c, with a harmonic mean of 12.0.", "The remaining notes are on the crystal's structure and ground state.", "The crystal lies 50 meV per atom above another structure of this formula, one from the Materials Project in space group I4/mmm."]}, "run_times": {"this_property": ["r²SCAN single point with band energies (10 atoms, 256 k-points, bands at 56 k-points): 20 s on 4 vCPUs (Intel Xeon).", "r²SCAN single point with band energies, 6 runs (10 atoms, 256 k-points): from 6 s (bands at 126 k-points) to 25 s (bands at 720 k-points) on 16 vCPUs, summing to 79 s.", "BoltzTraP2, band interpolation and Boltzmann transport, 4 runs (10 atoms, 7 bands): from 5 s (56 irreducible k-points) to 8 s (720 irreducible k-points) on 4 vCPUs (AMD EPYC), summing to 28 s.", "Together these used 24 vCPU-minutes."]}}